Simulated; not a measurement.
{"formula": "La2AgF8", "space_group": "C2/m", "property": "relaxed structure and formation energy", "method": {"name": "r²SCAN", "program": "dft", "known_error": "On oxides and halides in our tests, it missed measured formation enthalpies by 0.07 eV per atom and volumes by 1% on average. Its competing phases and elements may have used any of our builds. Put on one zero, their energies agreed within 0.13 meV per atom in nine of ten, but about one magnetic run in fifty ended in another state."}, "notes": ["A learned potential took the relaxation's first steps, and DFT finished it. No distortion of lower symmetry was looked for, except any that an order of spins or orbitals brings, so the crystal may be unstable against one.", "The hull is built from a list of measured and predicted phases of these elements, in the same method. Most of those were relaxed by a learned potential and then loosely by DFT, which in a few left the potential's cell as it was.", "In our tests the cohesive energies of 22 transition metals missed by 0.4 eV per atom on average, and a compound carries its elements' errors in proportion.", "A label such as F1 counts that element's sites, in the structure's order.", "The formation energy is relative to fcc Ag, double hcp La and F₂ molecules.", "Our list of phases has no other structure of this formula, so none was compared.", "Its gap is called direct or indirect in the zone of the magnetic cell, which is twice as large as the crystal's primitive cell and folds its bands.", "r²SCAN can choose the wrong magnetic order, or give one to a crystal that really has none."], "caution": "Some of these results are doubtful; see the notes after them.", "values": {"formation_energy_eV_per_atom": -3.528, "energy_above_hull_meV_per_atom": 113, "cohesive_energy_eV_per_atom": 5.14, "band_gap_eV": 1.31, "gap_is_direct": false, "least_direct_gap_eV": 1.43, "density_g_per_cm3": 4.9, "volume_Å3_per_atom": 16.56, "magnetic_order": "antiferromagnetic", "kind_of_order_is_decided_in_this_method": true, "net_moment_μB_per_formula_unit": 0.0, "dimensions_of_bonding": 3, "is_polar": false, "nearest_neighbours_Å": {"Ag–F": 2.09, "La–F": 2.35}, "neighbours": {"Ag": "4 F at 2.09 Å [AgF₄ square, angles 82 to 98°]", "La": "8 F at 2.35 to 2.55 Å", "F1": "2 La at 2.35 Å (141° apart)", "F2": "2 La at 2.36 Å (110° apart)", "F3": "1 Ag at 2.09 Å and 2 La at 2.49 and 2.55 Å"}, "shortest_distances_of_other_pairs_Å": {"Ag–La": 3.73, "La–La": 3.86}, "lowest_mixture_of_other_formulas": [{"formula": "LaF3", "space_group": "P-3c1", "share_of_atoms": 0.727, "formation_energy_eV_per_atom": -4.508, "structure_is_from": "the Materials Project"}, {"formula": "AgF2", "space_group": "Pbca", "share_of_atoms": 0.273, "formation_energy_eV_per_atom": -1.328, "structure_is_from": "the Materials Project"}], "energy_above_that_mixture_meV_per_atom": 113}, "structure": {"cell": {"a": 7.556, "b": 11.326, "c": 4.42, "beta": 105.64}, "sites": [["Ag", "2a", 0, 0, 0], ["La", "4g", 0, 0.3295, 0], ["F", "4h", 0, 0.2596, 0.5], ["F", "4i", 0.3725, 0, 0.7184], ["F", "8j", 0.1872, 0.1393, 0.0702]], "relaxed_in": "r²SCAN", "before_relaxation": {"source": "a calculated one from the Alexandria database", "space_group": "C2/m", "cell": {"a": 7.668, "b": 11.467, "c": 4.482, "beta": 102.8}, "sites": [["Ag", "2a", 0, 0, 0], ["La", "4g", 0, 0.3309, 0], ["F", "4h", 0, 0.2693, 0.5], ["F", "4i", 0.3801, 0, 0.7328], ["F", "8j", 0.184, 0.1413, 0.0609]]}}, "notes_on_the_results": {"notes": ["Through its 4 F, Ag shares edges with 2 La, and corners with 4 La. Through its 8 F, La shares edges with 1 Ag and 3 La, and corners with 2 Ag and 2 La.", "Without a U, the gap in r²SCAN of a compound with moments on an open d shell can be several times too narrow."]}, "run_times": {"relaxation_and_ground_state": ["The learned potential PET-MAD, first guess at the structure, which DFT may not use (11 atoms): 16 s on 4 vCPUs (Intel Xeon).", "r²SCAN single point, 10 runs: from 5 s (11 atoms, 36 k-points, spin-polarised, light settings) to 15 s (11 atoms, 54 k-points, spin-polarised) on 4 vCPUs (AMD EPYC), summing to 92 s.", "r²SCAN single point, 5 runs (spin-polarised): from 7 s (22 atoms, 20 k-points, light settings) to 19 s (22 atoms, 120 k-points) on 16 vCPUs (AMD EPYC), summing to 58 s.", "r²SCAN relaxation (11 atoms, 54 k-points, spin-polarised, 7 steps): 11 s on 16 vCPUs (AMD EPYC).", "r²SCAN single point with band energies, 2 runs (22 atoms, 120 k-points, spin-polarised): 36 s (bands at 82 k-points) and 43 s (bands at 107 k-points) on 16 vCPUs (AMD EPYC).", "Together these used 47 vCPU-minutes."]}}